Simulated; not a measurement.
{"conductor": "ScAl (CsCl type)", "grain_boundary": "asymmetric 40.5° boundary (5 -14 3)/(-5 -13 6) (Σ23)", "series": ["Asymmetric high-angle grain boundaries in ScAl (CsCl type)", "The asymmetric 40.5° boundary (5 -14 3)/(-5 -13 6) (Σ23) in cubic conductors"], "method_of_the_energies": "Plane-wave PAW DFT in our DFT code, at 0 K, without vibrations or spin–orbit coupling. The periodic cell has 288 atoms, and two boundaries about 16 Å apart, which an inversion makes alike. r²SCAN relaxed its atoms (to 0.015 eV/Å, on a coarser mesh, and without the program's test for saddles) and its third vector. The energies are single points on a mesh of 12 k-points in the whole zone, in a single layer along the normal, with a Gaussian smearing of 0.15 eV extrapolated to none, and with the search for lower electronic states on. Those in PBEsol and RPBE are on r²SCAN's structures, scaled evenly to each method's own bulk volume. The plane waves fade out smoothly around 450 eV in r²SCAN, 450 eV in PBEsol and 450 eV in RPBE. The boundary's energy is the excess over the perfect crystal, on the same k-points in the plane, so that much of their error cancels.", "method_of_the_resistance": "Landauer transmission at zero bias between two semi-infinite perfect crystals, from plane-wave PAW DFT in our DFT code, in r²SCAN, PBEsol and LAK (the meta-GGA of Lebeda, Aschebrock and Kümmel), all on one structure. The junction's potential comes from a slab of 416 atoms, with about 15 Å or more of each crystal, k-points that span 38 Å or more, a Gaussian smearing of 0.1 eV and no search for lower electronic states. Each crystal's potential comes from a bulk run of its own. The plane waves fade out smoothly around 330 eV in r²SCAN, 300 eV in PBEsol and 570 eV in LAK. The conductance per area, G, is averaged over the electrons' energies at 300 K, with the atoms at rest, and is summed over 32 inequivalent k-points in r²SCAN, on a fixed mesh of 10×6. With G₁ and G₂ the perfect crystals' ballistic conductances, the specific resistance is 1/G − (1/G₁ + 1/G₂)/2, a formula that takes the arriving electrons' directions to be randomised. 1 fΩ m² is 10⁻¹⁵ Ω m². The junction is one boundary of the periodic cell, cut midway to the next on each side, and not relaxed again. The program's second, refined self-consistent run was left out.", "structure_found_by": "Learned potentials only proposed the structures. 4 independent searches, and one more from their best, made 15,989 trials on the learned NEP89 and PET-MAD-XS, many with annealing, that varied the grains' slide and the boundary's number of atoms, and exchanged unlike atoms, at the crystal's own composition. The learned PET-MAD ranked the best, and another learned potential annealed the lowest again. r²SCAN relaxed 20 candidates, and this is the lowest that ended soundly, as the relaxation's mesh ranked them. No larger repeat was tried, and the search kept the boundary to a layer about 10 Å thick.", "tests": "These tests began from our usual meshes, which have a single layer of k-points along the normal. We tested one randomly drawn high-angle boundary in each of nine conductors, in r²SCAN. Grains about 1.7 times as thick changed the energy by at most 3%. Outside MoSi2, they changed the resistance by 4% in Cu and by under 2% in the rest. In six, 18 Å of each crystal in place of 11, and a finer sum over k-points, each changed the resistance by under 1%. MoSi2's changed by 7% with a longer slab and by 2% with a finer sum. Searches twice as long, from other seeds, changed the energy by at most 1.9% for eight boundaries in elemental metals and eight in compounds, but two of their resistances by 5 and 9%. For one boundary each in CoAl, RhAl, IrAl, NiSi and NiSi2, 22 Å of each crystal in place of 15 changed the resistance by at most 0.4%, though a crystal's potential had strayed by up to 0.5 eV. On 15 ordered grain boundaries in 11 conductors, 25 Å of each crystal in the slab changed the resistance by at most 0.5%. As a second code, SIESTA with TBtrans repeated 21 of our smaller general boundaries and faults in PBEsol, on the same structures and by the same formula. Of those, 9 had guests, and all were drawn at random. Our DFT code's whole resistance differed from SIESTA's by a median 0.9%, and by at most 19%.", "lab_check": "We found no usable measurement of the resistance of a boundary or fault in such a compound. On elemental metals' clean boundaries this method missed its lab check, as in earlier studies, since real polycrystals resisted up to several times as much. These energies haven't been compared with measurements.", "geometry": {"chosen": "At random, from the boundaries with unlike planes on the two sides that fit a small periodic cell, are turned by over 15° and lie over 10° from a symmetric one, leaving out those near Σ3 to Σ11. It stands for a general boundary, but isn't a draw from a real film's.", "lower grain": {"plane": "(5 -14 3)", "along_x": "[-1 -1 -3]"}, "upper grain": {"plane": "(-5 -13 6)", "along_x": "[-1 -1 -3]"}, "disorientation_deg": 40.5, "that_smallest_equivalent_rotation's_axis_from_the_boundary's_normal_deg": 90, "sigma": 23, "largest_strain_of_either_grain_in_the_plane_percent": 0.0, "r²SCAN_lattice_constants_A": [3.37, 3.37, 3.37]}, "doubts": ["Some of these results are doubtful; see the notes after them."], "energy_J_m2": {"r²SCAN": 0.73, "PBEsol": 0.77, "RPBE": 0.6}, "resistance": {"r²SCAN": {"specific_resistance_fOhm_m2": 4.42, "conductance_per_fOhm_m2": 0.142, "perfect_crystal's_ballistic_conductance_per_fOhm_m2": 0.381, "percent_of_channels_reflected": 62.7, "percent_that_must_reflect_for_want_of_a_channel_at_the_same_wavevector_of_this_cell": 4.0, "change_in_the_resistance_on_every_other_k_point_percent": 0.8}, "PBEsol": {"specific_resistance_fOhm_m2": 4.36, "conductance_per_fOhm_m2": 0.1431, "perfect_crystal's_ballistic_conductance_per_fOhm_m2": 0.38, "percent_of_channels_reflected": 62.3, "percent_that_must_reflect_for_want_of_a_channel_at_the_same_wavevector_of_this_cell": 4.0, "change_in_the_resistance_on_every_other_k_point_percent": 1.0}, "LAK": {"specific_resistance_fOhm_m2": 4.57, "conductance_per_fOhm_m2": 0.1382, "perfect_crystal's_ballistic_conductance_per_fOhm_m2": 0.375, "percent_of_channels_reflected": 63.2, "percent_that_must_reflect_for_want_of_a_channel_at_the_same_wavevector_of_this_cell": 4.0, "change_in_the_resistance_on_every_other_k_point_percent": 1.9}}, "its_range_across_methods_as_percent_of_their_mean": 4.9, "resistivity_that_one_such_boundary_across_a_line_every_10_nm_would_add_uOhm_cm": {"r²SCAN": 44.2, "PBEsol": 43.6, "LAK": 45.7}, "resistance_over_that_of_a_wall_that_scatters_every_electron_at_random": {"r²SCAN": 1.7, "PBEsol": 1.7, "LAK": 1.7}, "copper_by_the_same_methods": {"of": "the same boundary", "specific_resistance_fOhm_m2": {"r²SCAN": 0.198, "PBEsol": 0.197, "LAK": 0.201}, "this_one's_over_that": {"r²SCAN": 22, "PBEsol": 22, "LAK": 23}}, "another_form_of_this_boundary": {"about": "In r²SCAN, the highest form on which one of the searches ended, as the relaxation's mesh ranked them.", "energy_J_m2": 0.77, "specific_resistance_fOhm_m2": 4.32}, "the_boundary": {"about": "In r²SCAN, against the perfect crystal with as many atoms. An atom is disturbed if its dozen or so nearest neighbours lie, as a root mean square, over 0.29 Å from their places on either side, where one of the wrong element counts as missing.", "repeat's_area_A2": 172.3, "excess_volume_A3_per_A2": 0.37, "disturbed_atoms_per_nm2": 46.4, "thickness_of_their_layer_A": 10.9, "change_in_pairs_within_3.14_A_per_nm2": {"Al–Al": 30.2, "Al–Sc": -31.9, "Sc–Sc": 7.5}, "shortest_distances_A": {"Al–Al": {"here": 2.55, "in_the_bulk": 3.37}, "Al–Sc": {"here": 2.68, "in_the_bulk": 2.92}, "Sc–Sc": {"here": 3.02, "in_the_bulk": 3.37}}, "roomiest_hole's_distance_to_its_atoms_A": {"here": 2.27, "in_the_bulk": 1.88}}, "structure": {"repeat_in_the_plane_A": [[11.1782, 0.0, 0.0], [1.0162, 15.4114, 0.0]], "lower_crystal": {"fills_the_heights_below_A": -0.111, "vectors_A": [[11.1782, 0.0, 0.0], [1.0162, 15.4114, 0.0], [-5.081, -5.5615, 0.2222]], "atoms_A": [["Sc", 3.049, 1.273, -0.667], ["Al", 5.589, 0.0, 0.0]]}, "atoms_between_A": [["Al", 5.589, 0.0, 0.0], ["Sc", 0.0, 0.0, 0.0], ["Al", 1.536, 9.894, 0.146], ["Sc", 7.076, 9.855, 0.19], ["Al", 3.585, 13.993, 0.523], ["Al", 7.626, 4.253, 0.549], ["Sc", 9.214, 14.156, 0.572], ["Sc", 2.01, 4.316, 0.639], ["Sc", 4.069, 8.605, 0.78], ["Al", 9.64, 8.656, 0.873], ["Al", 11.743, 12.747, 1.145], ["Al", 4.523, 2.991, 1.261], ["Sc", 6.159, 12.782, 1.27], ["Sc", 10.156, 3.047, 1.296], ["Sc", 1.006, 7.333, 1.534], ["Al", 6.5, 7.369, 1.673], ["Al", 8.743, 11.546, 1.863], ["Sc", 7.118, 1.749, 1.902], ["Al", 1.55, 1.768, 1.956], ["Sc", 3.088, 11.539, 1.969], ["Sc", 9.085, 6.111, 2.23], ["Al", 3.592, 6.171, 2.242], ["Sc", 4.061, 0.321, 2.381], ["Al", 9.725, 0.485, 2.525], ["Sc", 11.27, 10.272, 2.621], ["Al", 5.535, 10.156, 2.709], ["Sc", 2.109, 14.482, 2.953], ["Sc", 6.033, 4.793, 2.993], ["Al", 7.708, 14.514, 3.027], ["Al", 0.344, 4.905, 3.085], ["Al", 2.627, 9.02, 3.319], ["Sc", 8.157, 9.092, 3.353], ["Sc", 10.253, 13.288, 3.571], ["Sc", 3.038, 3.735, 3.731], ["Al", 8.627, 3.659, 3.76], ["Al", 4.638, 13.164, 3.766], ["Al", 10.683, 7.772, 4.002], ["Al", 5.394, 2.2, 4.168], ["Sc", 5.05, 7.591, 4.261], ["Sc", 11.178, 2.351, 4.35], ["Sc", 7.157, 11.933, 4.37], ["Al", 1.547, 11.997, 4.48], ["Sc", 1.989, 6.575, 4.668], ["Al", 2.512, 1.01, 4.679], ["Al", 7.658, 6.528, 4.722], ["Sc", 8.092, 0.948, 4.937], ["Al", 9.88, 10.896, 5.029], ["Sc", 4.086, 10.679, 5.195], ["Al", 11.752, 15.038, 5.278], ["Sc", 6.177, 15.017, 5.393], ["Sc", 10.04, 5.452, 5.788], ["Al", 6.616, 9.472, 5.855], ["Sc", 1.069, 9.485, 5.983], ["Sc", 6.759, 3.953, 6.023], ["Al", 8.694, 13.668, 6.03], ["Sc", 3.186, 13.978, 6.061], ["Al", 1.432, 4.181, 6.219], ["Al", 4.145, 5.326, 6.34], ["Sc", 9.276, 8.434, 6.406], ["Al", 3.51, 8.012, 6.63], ["Sc", 3.805, 2.49, 6.706], ["Al", 9.376, 2.74, 6.76], ["Sc", 11.302, 12.662, 6.988], ["Sc", 5.596, 12.584, 7.329], ["Sc", 0.724, 1.354, 7.365], ["Sc", 6.597, 6.85, 7.38], ["Al", 1.055, 6.746, 7.44], ["Sc", 8.394, 11.153, 7.448], ["Al", 10.323, 15.349, 7.482], ["Al", 6.507, 1.443, 7.497], ["Al", 2.939, 11.477, 7.624], ["Al", 5.131, 15.311, 7.987], ["Sc", 5.221, 9.57, 8.354], ["Al", 8.113, 4.609, 8.509], ["Al", 2.526, 4.399, 8.651], ["Al", 9.743, 6.815, 8.742], ["Sc", 8.065, 14.207, 8.76], ["Al", 10.673, 9.609, 8.787], ["Sc", 10.902, 4.081, 8.838], ["Al", 4.005, 6.761, 8.915], ["Sc", 5.301, 4.016, 9.003], ["Sc", 2.68, 14.221, 9.161], ["Sc", 2.26, 9.047, 9.238], ["Sc", 8.702, 1.819, 9.412], ["Al", 2.944, 1.749, 9.435], ["Al", 1.138, 11.787, 9.453], ["Al", 6.797, 11.676, 9.662], ["Sc", 7.985, 8.988, 9.91], ["Al", 9.517, 11.612, 10.21], ["Sc", 10.855, 14.18, 10.22], ["Al", 6.4, 6.427, 10.236], ["Al", 5.419, 13.875, 10.283], ["Sc", 1.127, 6.36, 10.297], ["Al", 0.313, 1.203, 10.316], ["Sc", 5.678, 1.008, 10.381], ["Sc", 3.904, 11.388, 10.468], ["Al", 7.159, 3.419, 11.108], ["Sc", 9.0, 5.643, 11.202], ["Sc", 1.732, 3.483, 11.289], ["Al", 3.701, 5.609, 11.31], ["Al", 10.386, 8.184, 11.322], ["Sc", 4.608, 8.345, 11.411], ["Sc", 0.764, 10.466, 11.76], ["Al", 2.026, 13.21, 11.82], ["Sc", 7.804, 13.259, 11.859], ["Al", 8.129, 0.409, 11.893], ["Al", 6.339, 10.609, 11.929], ["Sc", 2.709, 0.383, 12.003], ["Al", 4.471, 2.941, 12.183], ["Sc", 9.912, 2.778, 12.294], ["Al", 7.362, 7.857, 12.638], ["Al", 11.359, 5.277, 12.834], ["Sc", 6.021, 5.318, 12.859], ["Sc", 1.819, 7.723, 12.9], ["Al", 10.511, 12.795, 12.934], ["Sc", 8.989, 10.279, 12.982], ["Al", 3.35, 10.295, 13.106], ["Sc", 4.784, 12.865, 13.173], ["Sc", 11.835, 15.341, 13.209], ["Al", 6.358, 15.38, 13.219], ["Sc", 6.917, 2.343, 13.753], ["Al", 1.237, 2.271, 13.787], ["Sc", 2.875, 4.762, 13.988], ["Al", 8.599, 4.74, 14.059], ["Sc", 9.893, 7.332, 14.142], ["Al", 4.378, 7.234, 14.233], ["Al", 11.477, 9.734, 14.447], ["Sc", 5.869, 9.663, 14.488], ["Sc", 1.748, 12.282, 14.522], ["Al", 7.34, 12.168, 14.551], ["Sc", 8.866, 14.715, 14.62], ["Al", 3.188, 14.826, 14.654], ["Sc", 3.859, 1.801, 14.956], ["Al", 9.451, 1.758, 15.064], ["Sc", 11.036, 4.202, 15.452], ["Al", 5.418, 4.215, 15.47], ["Sc", 6.982, 6.747, 15.497], ["Al", 1.275, 6.721, 15.549], ["Al", 8.471, 9.338, 15.674], ["Sc", 2.827, 9.205, 15.698], ["Sc", 9.966, 11.795, 15.81], ["Al", 4.29, 11.708, 15.864], ["Sc", 5.803, 14.231, 15.99], ["Al", 11.386, 14.31, 15.993], ["Al", 6.384, 1.248, 16.374], ["Sc", 0.795, 1.248, 16.374]], "upper_crystal": {"fills_the_heights_above_A": 16.485, "vectors_A": [[-11.1782, 0.0, 0.0], [-1.0162, -15.4114, 0.0], [-4.0648, 2.4792, 0.2222]], "atoms_A": [["Sc", 3.844, 1.784, 15.041], ["Al", 6.384, 1.248, 16.374]]}}, "notes_on_the_results": {"doubts": ["Atoms in the middle between the two boundaries lie up to 0.2 Å from the crystal's sites, so the junction is strained where it meets the perfect crystals, and a longer cell may give other values.", "In r²SCAN and PBEsol: a crystal's potential in the slab strays from its bulk's by over 0.15 eV somewhere, so the slab may be too short."]}, "run_times": ["r²SCAN relaxation of the bulk, in our DFT code (2 atoms): 14 s on one H100.", "search for the boundary's low forms, on the learned potentials NEP89, PET-MAD-XS and PET-MAD, 5 runs: 6,701 to 6,736 s each on 32 vCPUs (AMD EPYC).", "anneals by molecular dynamics, and relaxations with a learned potential, and not DFT, 3 runs (282 to 292 atoms): 534 to 539 s each on one shared H100.", "r²SCAN relaxation of a form of the boundary, in our DFT code, 20 runs (276 to 292 atoms): 14 to 22 s each on one H100.", "r²SCAN single points of the grains' perfect crystals, in our DFT code, 2 runs (2 atoms): 7 to 12 s each on one H100.", "r²SCAN single point of the bicrystal, in our DFT code, 2 runs (282 to 288 atoms): 84 to 179 s each on one H100.", "PBEsol relaxation of the bulk, in our DFT code (2 atoms): 8 s on 16 vCPUs (AMD EPYC 9755).", "PBEsol single point of the bicrystal, in our DFT code (288 atoms): 64 s on one H100.", "PBEsol single points of the grains' perfect crystals, in our DFT code (2 atoms): 11 s on one H100.", "RPBE relaxation of the bulk, in our DFT code (2 atoms): 6 s on 16 vCPUs (AMD EPYC).", "RPBE single point of the bicrystal, in our DFT code (288 atoms): 48 s on one H100.", "RPBE single points of the grains' perfect crystals, in our DFT code (2 atoms): 13 s on one H100.", "r²SCAN transmission in our DFT code, 2 runs (412 to 416 atoms): 201 to 204 s each on one H100.", "PBEsol transmission in our DFT code (416 atoms): 176 s on one H100.", "LAK transmission in our DFT code (416 atoms): 790 s on one H100."]}